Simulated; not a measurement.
{"formula": "LuYO2(O2)", "space_group": "Cm", "property": "point defect", "of": {"defect": "Y vacancy"}, "method": {"name": "r²SCAN supercell at one k-point, searched from several starting structures in PBEsol, corrected for its size, and set against HSE06's band edges", "program": "VASP 6.6.1, with our DFT code for the band edges and the permittivity, and pydefect 0.10.1 for the correction", "known_error": "This sort of defect wasn't checked systematically, but donors' levels deeper than 0.1 eV were 0.4 eV from measured ones on average, and anion vacancies' 0.6 eV, and localised holes were up to 0.8 eV too deep; formation energies were 0.5 eV off for Schottky and Frenkel pairs, nearly all in halides, and a like calculation of neutral oxygen vacancies was 0.8 eV off."}, "notes": ["Charges from +3 to −3 were calculated, in a supercell of 66 atoms whose images lie 9.5 Å apart. There, at one mean-value k-point, away from Γ, VASP relaxed 24 defect structures with PBEsol, and then, with r²SCAN, the best at each charge that the defect held. A relaxation stops, often at its first step in the second functional, once it is predicted to gain under 4 meV more in the first or 8 meV in the second, and that gain is counted. One that runs out of steps may have up to 50 meV left. The size correction (after Kumagai and Oba) uses a static permittivity of 10.4 to 11.6 by axis.", "The remaining notes are on the crystal's structure and ground state.", "The gap in r²SCAN is typically 20 to 30% too narrow, by our tests."], "caution": "Some of these results are doubtful; see the notes after them.", "values": {"host_band_gap_eV": 5.85, "stable_charges": [-1, -2, -3], "further_charges_may_be_stable": true, "transition_levels": [{"charges": "-1/-2", "above_valence_band_eV": null, "below_conduction_band_eV": null}, {"charges": "-2/-3", "above_valence_band_eV": 2.42, "below_conduction_band_eV": 3.43, "kind": "hole localised at the defect"}], "formation_energy_with_fermi_level_at_valence_band_top_eV": {"-1": null, "-2": 6.7, "-3": 9.12}, "formation_energy_with_fermi_level_in_mid_gap_eV": 0.34, "growth_for_these_energies": {"chemical_potentials_from_elements_at_0_K_eV": {"Y": -9.69}, "in_equilibrium_with": ["the phases into which the crystal would decompose, in its place", "solid Y₂O₂(O₂) (structure by analogy)"]}, "unpaired_electrons": {"-2": 1, "-3": 0}, "capture_of_a_carrier": {"charge_before": -2, "captures": "electron", "zero_phonon_line_eV": 3.43, "relaxation_energy_eV": 1.23, "mean_phonon_energy_meV": 88, "huang_rhys_factor": 13.9, "classical_barrier_to_nonradiative_capture_eV": 0.99, "emission_peak_if_radiative_eV": 2.21, "emission_width_at_300_K_eV": 0.8}}, "structure": {"cell": {"a": 6.77, "b": 3.65, "c": 6.103, "beta": 96.04}, "sites": [["Lu", "2a", 0, 0, 0], ["Y", "2a", 0.3635, 0, 0.457], ["O", "2a", 0.0346, 0, 0.3693], ["O", "2a", 0.327, 0, 0.0773], ["O", "2a", 0.5872, 0, 0.7842], ["O", "2a", 0.7745, 0, 0.6817]], "relaxed_in": "r²SCAN", "starting_structure": "a calculated one from the Alexandria database"}, "ground_state": {"method": "r²SCAN", "program": "our DFT code", "energy_above_hull_meV_per_atom": 17, "magnetic_order": "none"}, "notes_on_the_results": {"notes": ["Aligned by the mean electrostatic potential, HSE06's valence-band top lies 0.90 eV below r²SCAN's, and its conduction-band bottom 0.61 eV above r²SCAN's, whose gap is 4.35 eV with the supercell's settings. Unless it is said below, a deep level stays put while those edges move, so its depth changes by that edge's shift.", "The level (−1/−2) isn't given: a further hole may well be held like the one before it, but this method can't show how deeply. At the level (−2/−3) the hole is localised on a bonded pair of O that were 1.48 Å apart. Its energy is taken from the orbital that it empties, in the distorted cell with that orbital filled, since r²SCAN would spread it out, and moves with the valence-band top from r²SCAN to HSE06. It isn't known whether the defect can turn positive.", "At a charge of −3, its 7 nearest O (at first 2.23 to 2.40 Å away) move about 0.2 Å outwards. At a charge of −2 the defect has the localised hole. It is shared by two O that were already bonded, and hold 52% and 31% of its orbital. Their bond shortens from 1.48 to 1.35 Å. The first O's bond to Lu, of 2.27 Å, lengthens by 0.08 Å, and its 2 bonds to Y, of 2.30 to 2.96 Å, lengthen by 0.14 Å.", "By these energies the crystal can't form from O₂ at 1000 K and 1 bar (−1.10 eV for O), so, of the growths that its competing phases allow, the one that needs the least of that gas is taken, whether or not it is the best. These energies put the crystal 14 meV per atom above its competing phases of other formulas, which is within the functional's error, so it is taken as level with them, which narrows the chemical potentials' range or fixes them.", "At a charge of −2 the defect can capture an electron from the conduction-band bottom, which frees 3.43 eV. The atoms then move, by 3.1 amu^½ Å in mass-weighted distance, and give 1.23 eV to phonons, so the emission peaks at 2.21 eV. Of that relaxation, 0.38 eV is the correction for the cell's size, mostly for the ions' polarisation beyond it. The motion and its forces are only those within the cell. By the forces that set off that motion, the phonons' mean energy is 88 meV, and so the Huang–Rhys factor is 14. That makes the band 0.78 eV wide at half its height in the cold, and 0.80 eV at 300 K. The two states' parabolas cross 0.99 eV up, which is the classical barrier to capture without light. Any error in HSE06's gap passes into these energies. Stiff modes rule the phonons' mean energy, so the Huang–Rhys factor is a lower bound. The electron is taken from its band's edge, though by this method it first traps itself in this crystal, by 2.76 eV, which would lower the zero-phonon line by as much. In our tests in GaN, this method's emission peaks were 0.15 to 0.9 eV too low.", "These further numbers aren't settled. States at a charge of +1, 0 and −1 aren't counted, since this method can't put a further, loosely held hole on the same footing as the trapped first one. If they are counted, then by r²SCAN's own states, at +3, +1, 0, −1, −2 and −3, without the trapped one, (+1/0) lies 0.54 eV above the valence-band top, (0/−1) lies 0.69 eV above the valence-band top and (−1/−2) lies 1.66 eV above the valence-band top.", "Two or more of the vacancy's holes can bond the anions around it in many ways, and the search began from few of those. In our tests on cations' vacancies a wider one lowered some states by over 1 eV, and changed the stable charges of 25 of 38, mostly by adding a positive one low in the gap. So at the charges that hold that many holes the energy may be too high, and a stable charge or a level may be missing or wrong. By this method a hole also traps itself in the perfect crystal, by 0.72 eV, so no more than the rest of its depth binds it to the defect. Whether a charge more positive than −1 is stable isn't known, since that turns on an energy that this method can't give.", "These numbers aren't settled, and are only for information. With the Fermi level at the valence-band top, the formation energy came out at 6.23 eV or less at a charge of 0 and 6.45 eV or less at −1. A bound isn't a run's energy, but that of the next charge with a weakly bound carrier added.", "With the Fermi level less than 2.81 eV below the conduction-band bottom its energy is below zero, so it would form until it had pushed the Fermi level back.", "The size correction reaches 2.4 eV, so the energy at a charge of −3 is less sure. HSE06 often makes so wide a gap too narrow, by a few tenths of an eV or, in the widest, by over 2 eV, so levels may lie further from one edge or both than is given, and one just inside the true gap may be missed. The edges' error also passes into the formation energies of charged states, and of those with a shallow or localised carrier."]}, "run_times": {"this_property": ["Our DFT code, r²SCAN single point (6 atoms, 128 k-points): 10 s on 4 vCPUs (Intel Xeon Platinum 8488C).", "Our DFT code, HSE06 single point with band energies (6 atoms, 75 k-points, bands at 8 k-points): 32 s on 16 vCPUs (AMD EPYC).", "Our DFT code, r²SCAN single point with band energies (6 atoms, 256 k-points, bands at 4 k-points): 7 s on 4 vCPUs (Intel Xeon 6975P-C).", "Our DFT code, r²SCAN DFPT Γ-point phonons, permittivity and Born charges with their ground state (6 atoms, 128 k-points, further k-points of its own for the field's response): 22 s on 4 vCPUs (Intel Xeon 6975P-C).", "pydefect, finite-size charge corrections, 35 runs: 2 to 5 s each on 4 vCPUs (AMD EPYC), summing to 99 s.", "Its runs, timed or not, include those on the perfect crystal, and any on an element, but not those behind its hull of competing phases."]}}